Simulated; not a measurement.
{"formula": "Na2BaSiO4", "space_group": "I-42m", "property": "Bader charges", "method": {"name": "r²SCAN, with Bader's analysis of the density", "program": "our DFT code", "known_error": "In our tests on over 100 crystals, our DFT code's and VASP's mean charges of an element differed by 0.01 e in the median, and by about 0.3 e at most, in perchlorates, where our DFT code's match a calculation with all the electrons."}, "notes": ["A Bader charge is not an oxidation state: in a salt it's usually smaller, and in an alloy it also counts how the atoms share the space.", "Our own script averages the atoms' charges, and gives any maximum of the density on a bond between two like atoms of a non-metal or metalloid to those atoms.", "The remaining notes are on the crystal's structure and ground state.", "The gap in r²SCAN is typically 20 to 30% too narrow, by our tests."], "structure": {"cell": {"a": 5.681, "c": 6.968}, "sites": [["Na", "4d", 0, 0.5, 0.25], ["Ba", "2a", 0, 0, 0], ["Si", "2b", 0, 0, 0.5], ["O", "8i", 0.169, 0.169, 0.366]], "relaxed_in": "r²SCAN", "starting_structure": "a calculated one from the Alexandria database"}, "values": {"mean_charges_e": {"Na": 0.86, "Ba": 1.58, "Si": 3.29, "O": -1.65}, "mean_basin_volumes_Å3": {"Na": 8.3, "Ba": 24.5, "Si": 2.9, "O": 17.1}}, "ground_state": {"method": "r²SCAN", "program": "our DFT code", "energy_above_hull_meV_per_atom": 32, "magnetic_order": "none"}, "run_times": {"this_property": ["Our DFT code, r²SCAN single point with Bader charges (8 atoms, 7×7×7 k-mesh): 15 s on 4 vCPUs (Intel Xeon)."]}}